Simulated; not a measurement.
{"formula": "IrPdBi6", "space_group": "R-3", "property": "optical response and colour of a metal", "method": {"name": "r²SCAN+rVV10", "program": "dft", "known_error": "In our tests on 21 metals, its reflectance near 633 nm missed the measured one by 4 percentage points in the median, but by 19 to 28 in copper, TiN and AuAl₂, and in an earlier test by 38 in VN."}, "notes": ["The spectrum is that of independent particles, without local fields or spin–orbit coupling. The free electrons' damping isn't calculated, but taken as 0.1 eV. The transitions between bands are smeared by 0.1 eV, and their lifetimes, which would smooth peaks and dips, are left out.", "A reflectance is a flat surface's at normal incidence, and the colour is that of its mirror reflection in daylight. They and ε are means over polarisations. The film is free-standing and has that mean ε, and the sunlight is AM1.5G. The sphere is far smaller than the wavelength, and a value for a range is a mean over photon energy.", "The lowest plasmon is taken as the first energy at which ε₁ rises through zero with an ε₂ under 2, or under 5 if that zero is sharp. The strongest peak of energy loss can lie far higher. Over 8 eV ε₁ often grazes zero, so the plasmon can be many eV wide, and another zero could have counted. Its energy hasn't been tested against measurement."], "values": {"unscreened_plasma_energy_of_free_electrons_eV": 4.34, "least_unscreened_plasma_energy_over_polarisations_eV": 3.85, "polarisation_of_plasmon_and_onset": "across c", "lowest_plasmon_eV": 15.49, "interband_onset_eV": null, "reflectance_percent": {"450 nm": 65, "550 nm": 70, "633 nm": 72, "650 nm": 73}, "permittivity_at_633_nm": {"ε1": -17, "ε2": 24}, "interband_ε2": {"0.5 eV": 116, "0.75 eV": 92, "1 eV": 72, "1.25 eV": 49, "1.5 eV": 41, "2 eV": 23, "3 eV": 13, "5 eV": 5.2}, "plasmonic_quality_−ε1/ε2_at_633_nm": 0.71, "colour_CIELAB": {"L*": 87, "a*": 0, "b*": 4, "C*": 4}, "sunlight_absorbed_by_an_opaque_piece_percent": 28, "daylight_through_a_10_nm_film_percent": 18, "width_of_hyperbolic_range_eV": 0.0, "absorption_of_a_small_sphere_in_water_um2_per_um3": {"400 to 700 nm": 13, "700 to 1350 nm": 2.8}, "mean_interband_ε2_from_800_to_2500_nm": 71}, "structure": {"cell": {"a": 6.671, "c": 17.061}, "sites": [["Ir", "3a", 0, 0, 0], ["Pd", "3b", 0, 0, 0.5], ["Bi", "18f", 0.0231, 0.3077, 0.7562]], "relaxed_in": "r²SCAN+rVV10", "starting_structure": "a calculated one from the Alexandria database"}, "ground_state": {"method": "r²SCAN+rVV10", "program": "dft", "energy_above_hull_meV_per_atom": 115, "magnetic_order": "none"}, "notes_on_the_results": {"notes": ["The free electrons' plasma energy is 4.34 eV (4.6 across c and 3.8 along c). The plasmon is given for light polarised across c, where the crystal conducts best. With the transitions between bands, the lowest plasmon lies at 15.49 eV, where that polarisation's ε₁ rises through zero and ε₂, with the free electrons' part, is 0.72.", "For light polarised across c, the ε₂ of the transitions between bands is already over 1 at 0.3 eV, the lowest energy that is looked at, so no onset is given. A clear window, in which it stays under 1 just above the plasmon, is looked for only where the plasmon lies under 5 eV.", "At 633 nm, depending on the polarisation, it reflects 74% across c and 67% along c, a contrast of 8 points by the unrounded values.", "The absorption of a small sphere of it in water has no strong, clear peak between 0.5 and 5 eV, but rises to 99 μm² per μm³ by 5 eV. The sphere's plasmon needs ε₁ near −3.5 and a small ε₂.", "The remaining notes are on the crystal's structure and ground state.", "Spin–orbit coupling takes the ground state's density of states at the Fermi level from 0.51 to 0.64 per eV per atom."]}, "run_times": {"this_property": ["r²SCAN+rVV10 single point with independent-particle optics (8 atoms, 324 k-points, 134 bands, k·p interpolation between the k-points): 60 s on 16 vCPUs (Intel Xeon)."]}}